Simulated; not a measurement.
{"formula": "C7H11N3O4", "space_group": "P2_1", "property": "band gap", "method": {"name": "HSE06, without phonons or spin–orbit coupling, but for the values that name the coupling", "program": "dft", "known_error": "In our tests on crystals of molecules or rare-gas atoms, HSE06's gap was 2 to 4.6 eV narrower than our G₀W₀'s and 3.8 narrower than one measured band gap, though 0.3 above one edge of absorption."}, "notes": ["Coordinates of k are in the reciprocal axes of the conventional cell."], "structure": {"cell": {"a": 4.472, "b": 9.732, "c": 10.308, "beta": 91.51}, "sites": [["C", "2a", 0.0619, 0, 0.2742], ["C", "2a", 0.0184, 0.6398, 0.7806], ["C", "2a", 0.1249, 0.6633, 0.0958], ["C", "2a", 0.2138, 0.6288, 0.902], ["C", "2a", 0.2474, 0.7574, 0.9879], ["C", "2a", 0.354, 0.6163, 0.1958], ["C", "2a", 0.4206, 0.172, 0.6015], ["H", "2a", 0.074, 0.2022, 0.8575], ["H", "2a", 0.1777, 0.9406, 0.2012], ["H", "2a", 0.184, 0.1971, 0.1957], ["H", "2a", 0.0861, 0.8373, 0.9614], ["H", "2a", 0.2095, 0.0092, 0.3597], ["H", "2a", 0.1393, 0.4443, 0.6988], ["H", "2a", 0.1939, 0.1673, 0.6373], ["H", "2a", 0.4476, 0.3924, 0.045], ["H", "2a", 0.4269, 0.5782, 0.8824], ["H", "2a", 0.4423, 0.2547, 0.5317], ["H", "2a", 0.4805, 0.074, 0.5586], ["O", "2a", 0.0569, 0.5569, 1.0036], ["O", "2a", 0.3694, 0.7043, 0.2944], ["O", "2a", 0.4681, 0.3123, 0.9888], ["O", "2a", 0.4949, 0.013, 0.8122], ["N", "2a", 0.0393, 0.4173, 0.4046], ["N", "2a", 0.0637, 0.8221, 0.6421], ["N", "2a", 0.193, 0.7209, 0.6855]], "relaxed_in": "r²SCAN+rVV10", "starting_structure": "a measured one from the Crystallography Open Database"}, "values": {"band_gap_eV": 5.52, "gap_type": "indirect, but nearly direct", "valence_top_at": "zone-boundary point k = (0.5, 0, 0)", "conduction_bottom_at": "Γ", "least_direct_gap_eV": 5.54, "least_direct_gap_at": "Γ", "band_gap_with_spin_orbit_eV": 5.52}, "ground_state": {"method": "r²SCAN+rVV10", "program": "dft", "energy_above_hull_meV_per_atom": 355, "band_gap_eV": 4.27, "magnetic_order": "none"}, "notes_on_the_results": {"notes": ["Spin–orbit coupling doesn't change the gap in r²SCAN on this structure, and so is taken not to change HSE06's.", "The remaining notes are on the crystal's structure and ground state.", "Its volume ends 8% smaller than in the measured structure from which it began. The calculation leaves out thermal and zero-point expansion."]}, "run_times": {"this_property": ["HSE06 single point with band energies (50 atoms, 12 k-points, bands at 5 k-points): 36 s on 16 vCPUs (AMD EPYC).", "r²SCAN single point (50 atoms, 20 k-points): 24 s on 4 vCPUs (AMD EPYC).", "r²SCAN single point (50 atoms, 84 k-points): 18 s on 16 vCPUs (AMD EPYC).", "r²SCAN single point with band energies, 2 runs (50 atoms, 20 k-points): 14 s (bands at 26 k-points) and 16 s (bands at 62 k-points) on 16 vCPUs (AMD EPYC).", "r²SCAN+SOC single point with band energies (50 atoms, 20 k-points, with a search for the band edges over many further k-points): 93 s on 16 vCPUs (AMD EPYC).", "Together these used 49 vCPU-minutes.", "Of these, the runs added for a study of the band edges with spin–orbit coupling (methods run: r²SCAN, r²SCAN+SOC) used 39 vCPU-minutes.", "A calculation may also rest on runs that weren't added for it."]}}